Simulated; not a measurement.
{"formula": "Rb2Np2SnSe6", "space_group": "C2/m", "property": "band gap", "method": {"name": "HSE06, without phonons or spin–orbit coupling", "program": "dft", "known_error": "We have no test on such magnets, and in our tests on four magnetic dioxides of actinides HSE06 missed the measured gap by 0.3 eV on average."}, "notes": ["Whether the gap is direct is judged in the zone of the magnetic cell, which is twice as large as the crystal's primitive cell and folds its bands.", "Spin–orbit coupling, which is left out, splits a partly filled f shell, and may change this gap markedly.", "The remaining notes are on the crystal's structure and ground state.", "A partly filled 5f shell has several states in r²SCAN, and a calculation can end in one that is up to 0.1 eV per atom above the lowest, with another gap and another ranking of the magnetic orders.", "The ground state's moments on neptunium are the spins alone, without the orbital moments that spin–orbit coupling brings. The real moments on neptunium, and their order, may be quite different, or they may vanish.", "r²SCAN puts the filled 5f levels of neptunium too high and the empty ones too low, so the real gap may be much wider than r²SCAN's.", "r²SCAN+rVV10 can choose the wrong magnetic order, or give one to a crystal that really has none."], "caution": "The crystal's structure or ground state is in some doubt; see the notes after the results.", "structure": {"cell": {"a": 7.322, "b": 12.73, "c": 8.253, "beta": 106.09}, "sites": [["Rb", "4g", 0, 0.1591, 0], ["Np", "4h", 0, 0.3339, 0.5], ["Sn", "2c", 0, 0, 0.5], ["Se", "4i", 0.2906, 0, 0.3045], ["Se", "8j", 0.2351, 0.1755, 0.6937]], "relaxed_in": "r²SCAN+rVV10", "starting_structure": "a calculated one from the Alexandria database"}, "values": {"band_gap_eV": 1.37, "gap_type": "indirect", "least_direct_gap_eV": 1.4, "band_gap_with_spin_orbit_eV": null}, "ground_state": {"method": "r²SCAN+rVV10", "program": "dft", "energy_above_hull_meV_per_atom": 31, "band_gap_eV": 0.63, "band_gap_with_spin_orbit_eV": 0.61, "magnetic_order": "antiferromagnetic"}, "notes_on_the_results": {"notes": ["HSE06 with spin–orbit coupling isn't set up here for magnets. The change that the coupling makes in r²SCAN+rVV10 would leave a gap of 1.35 eV, but what it does to this partly filled shell there needn't hold in HSE06.", "The remaining notes are on the crystal's structure and ground state.", "The ground state's band edges weren't searched for again with spin–orbit coupling, so its gap with that may be too wide."]}, "run_times": {"this_property": ["HSE06 single point with band energies (22 atoms, 12 k-points, bands at 9 k-points, spin-polarised): 24 min on 32 vCPUs (Intel Xeon).", "PBEsol+U single point, 2 runs (22 atoms, 4 k-points, spin-polarised): 50 s to 5.5 min each on 4 vCPUs (AMD EPYC).", "PBEsol+U search for the lowest filling of the orbitals (22 atoms, 4 k-points, spin-polarised, light settings): 7.8 min on 4 vCPUs (AMD EPYC).", "HSE06 single point with band energies, with its SCF unconverged, 2 runs (22 atoms, 12 k-points, bands at 9 k-points, spin-polarised): 4.7 to 9.1 min each on 32 vCPUs (AMD EPYC).", "Together these used 21 vCPU-hours."]}}